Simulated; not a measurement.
{"formula": "RaPuBr6", "space_group": "R-3", "property": "effective masses", "method": {"name": "r²SCAN+rVV10 without spin–orbit coupling or phonons, as the bare bands' conductivity masses, averaged over each edge's carriers at 300 K", "program": "The DFT code and BoltzTraP2 26.3.1"}, "notes": ["A carrier's mass is the harmonic mean over directions.", "The distance to the next band is the least at one k-point, among the states within 0.1 eV of the edge.", "A density-of-states mass is that of one band with both spins which would hold as many carriers.", "The moments are held in their order, which a real crystal may have lost at 300 K. Another order, even of nearly the same energy, can halve or double a heavy mass.", "In reality an actinide's 5f bands are much changed by spin–orbit coupling and by correlation, which are left out, so the figures for any edge that is made of them are only a rough guide.", "Coordinates of k are in the reciprocal axes of the conventional cell.", "The remaining notes are on the crystal's structure and ground state.", "Nearly all the compounds of Ra from which the hull is built are copies of like elements' compounds, so a missing competing phase is likelier than usual.", "A partly filled 5f shell has several states in r²SCAN, and a calculation can end in one that is up to 0.1 eV per atom above the lowest, with another gap and another ranking of the magnetic orders.", "r²SCAN puts the filled 5f levels of plutonium too high and the empty ones too low, so the real gap may be much wider than r²SCAN's, as it was by 1.5 to 2 eV in our tests of three dioxides.", "r²SCAN+rVV10 can choose the wrong magnetic order, or give one to a crystal that really has none."], "caution": "Some of these results are doubtful; see the notes after them.", "structure": {"cell": {"a": 7.153, "c": 20.48}, "sites": [["Ra", "3a", 0, 0, 0], ["Pu", "3b", 0, 0, 0.5], ["Br", "18f", -0.0042, 0.3888, 0.0878]], "relaxed_in": "r²SCAN+rVV10", "starting_structure": "a guess, made by putting other elements into another crystal's structure, with its cell estimated from like compounds, by learned potentials and a fit to DFT's volumes"}, "values": {"electron_mass_mₑ": 14, "electron_masses_by_direction_mₑ": {"in the ab plane": 20, "along c": 8.3}, "electron_density_of_states_mass_mₑ": 5.6, "effective_density_of_conduction_states_at_300_K_per_cm3": 3.3e+20, "conduction_bottom_at": "zone-boundary point k = (0, 0, 1.5)", "distance_to_the_next_conduction_band_of_its_spin_eV": 0.22, "distance_to_the_conduction_bottom_of_the_other_spin_eV": 1.17, "hole_mass_mₑ": 5.6, "hole_masses_by_direction_mₑ": {"in the ab plane": 15, "along c": 2.5}, "hole_density_of_states_mass_mₑ": 6.3, "effective_density_of_valence_states_at_300_K_per_cm3": 4e+20, "valence_top_at": "Γ", "distance_to_the_next_valence_band_of_its_spin_eV": 0.08, "distance_to_the_valence_top_of_the_other_spin_eV": 0.29}, "ground_state": {"method": "r²SCAN+rVV10", "program": "dft", "energy_above_hull_meV_per_atom": 52, "magnetic_order": "ferromagnetic", "kind_of_order_is_decided_in_this_method": false}, "notes_on_the_results": {"notes": ["HSE06 puts the valence top at zone-boundary point k = (0, 0, 1.5), so the holes' masses may differ from these.", "The gap of these bands, 0.97 eV, is well under HSE06's, 2.10, so their edges may be other states than the real ones, or have other shapes.", "The remaining notes are on the crystal's structure and ground state.", "The ground state's moments on plutonium are the spins alone, without the orbital moments that spin–orbit coupling brings. The real moments on plutonium, and their order, may be quite different, or they may vanish.", "The magnetic order is undecided, since the lowest states are too close to rank with confidence. The spins lie 7.2 Å or more apart and hardly couple, so they would be paramagnetic at all but the lowest temperatures.", "The gap depends on the order: in r²SCAN+rVV10 and on the same k-points, another state, with opposed spins and no net moment, has a gap that is 0.06 eV wider."], "on_the_method": {"known_error": "We have no test on magnets or on bands as narrow as its electrons' and holes', whose masses depend strongly on the functional, and whose real carriers often hop as small polarons."}}, "run_times": {"this_property": ["r²SCAN+rVV10 single point with band energies, 5 runs (8 atoms, 200 k-points, spin-polarised): from 59 s (bands at 36 k-points) to 2.6 min (bands at 320 k-points) on 16 vCPUs (Intel Xeon), summing to 7.7 min.", "BoltzTraP2, band interpolation and Boltzmann transport (8 atoms, 10 bands, 409 irreducible k-points): 8 s on 4 vCPUs (AMD EPYC).", "Together these used 2.1 vCPU-hours."]}}